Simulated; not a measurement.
{"formula": "Cs3HgZn2F9", "space_group": "P-3m1", "property": "effective masses", "method": {"name": "r²SCAN without spin–orbit coupling or phonons, as the bare bands' conductivity masses, averaged over each edge's carriers at 300 K", "program": "The DFT code and BoltzTraP2 26.3.1", "known_error": "In our tests against HSE06 with spin–orbit coupling, r²SCAN's mean masses were 8% off for the electrons of 12 semiconductors and 13% off for the holes of nine, which were mostly too light."}, "notes": ["A carrier's mass is the harmonic mean over directions.", "The distance to the next band is the least at one k-point, among the states within 0.1 eV of the edge.", "Spin–orbit coupling on its heavy atoms can change the masses markedly.", "The remaining notes are on the crystal's structure and ground state.", "The gap of a halide in r²SCAN is typically 25 to 35% too narrow, by our tests."], "values": {"electron_mass_mₑ": 0.52, "electron_masses_by_direction_mₑ": {"in the ab plane": 0.49, "along c": 0.58}, "electron_density_of_states_mass_mₑ": 0.5, "effective_density_of_conduction_states_at_300_K_per_cm3": 9e+18, "conduction_bottom_at": "Γ", "distance_to_the_next_conduction_band_eV": 3.48, "hole_mass_mₑ": 1.2, "hole_density_of_states_mass_mₑ": 7.6, "effective_density_of_valence_states_at_300_K_per_cm3": 5.2e+20, "valence_top_at": "A", "distance_to_the_next_valence_band_eV": 0.0}, "structure": {"cell": {"a": 6.107, "c": 7.513}, "sites": [["Cs", "1a", 0, 0, 0], ["Cs", "2d", "1/3", "2/3", 0.3349], ["Hg", "1b", 0, 0, 0.5], ["Zn", "2d", "1/3", "2/3", 0.8474], ["F", "3e", 0.5, 0, 0], ["F", "6i", 0.1776, 0.8224, 0.6839]], "relaxed_in": "r²SCAN", "starting_structure": "a calculated one from the Alexandria database"}, "ground_state": {"method": "r²SCAN", "program": "dft", "energy_above_hull_meV_per_atom": 13, "magnetic_order": "none"}, "notes_on_the_results": {"notes": ["Two bands meet at the valence top, to within 5 meV."]}, "run_times": {"this_property": ["r²SCAN single point with band energies, 2 runs (15 atoms, 36 k-points): 6 s (bands at 1 k-point) and 15 s (bands at 38 k-points) on 4 vCPUs (Intel Xeon).", "r²SCAN single point with band energies, 5 runs (15 atoms, 36 k-points): from 7 s to 31 s (both of those: bands at 320 k-points) on 16 vCPUs, summing to 86 s.", "BoltzTraP2, band interpolation and Boltzmann transport (15 atoms, 3 bands, 578 irreducible k-points): 17 s on 4 vCPUs (AMD EPYC).", "Together these used 25 vCPU-minutes."]}}